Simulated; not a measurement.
{"title": "Next cycle's ligand exchange, on α-cristobalite SiO₂(101) with 4.9 single silanols per nm²: first TaCl₅ binds at O–H and loses Cl as HCl; then H₂O replaces the grafted group's Cl with OH, releasing HCl (four times); and in this step InMe₃ binds at the grafted group's O–H and loses Me as CH₄", "sort": "next cycle's ligand exchange", "process": "Steps of this sort occur in a precursor's half-cycle of atomic layer deposition. These molecules and this surface are one of many combinations that were calculated for comparison, and need not be a working process.", "equation": "Ta–O–H* + InMe₃ → Ta–O–InMe₂* + CH₄", "notation": "A star marks what is bound to the surface. The atoms before a grafted atom count the surface's hydrogens that its ligands have taken, and it may be bonded to more. Me is methyl.", "surface": "α-cristobalite SiO₂(101) with 4.9 single silanols per nm², carrying the product of O–H* + TaCl₅ → O–TaCl₄* + HCl, and then of O–TaCl₄* + H₂O → O–TaCl₃(OH)* + HCl, and then of O–TaCl₃(OH)* + H₂O → O–TaCl₂(OH)₂* + HCl, and then of O–TaCl₂(OH)₂* + H₂O → O–TaCl(OH)₃* + HCl, and then of O–TaCl(OH)₃* + H₂O → O–Ta(OH)₄* + HCl. Its Ta atom is bonded to one O and one OH of the face's own", "molecules": ["TaCl₅, tantalum pentachloride", "H₂O, water", "InMe₃, trimethylindium (TMIn)", "CH₄, methane"], "series": [{"series": "on α-cristobalite SiO₂(101) with 4.9 single silanols per nm²: first TaCl₅ binds at O–H and loses Cl as HCl; then H₂O replaces the grafted group's Cl with OH, releasing HCl (four times); and in this step MMe₃ binds at the grafted group's O–H and loses Me as CH₄", "what_changes": "the central atom M", "here": "In"}, {"series": "on α-cristobalite SiO₂(101) with 4.9 single silanols per nm², at a grafted M–OH: InMe₃ binds at O–H and loses Me as CH₄", "what_changes": "the hydroxide or amide that is grafted beneath", "here": "Ta(OH)₄"}], "method": {"slab": "The slab was cut from the bulk crystal, with two sheets of tetrahedra. Its lowest layers are held at the bulk's places, and their cut bonds are capped with H. Its top was annealed with the learned potential PET-MAD-S 1.6, and r²SCAN+rVV10 then chose among several forms. The cell has r²SCAN+rVV10's own lattice constants. For this record DFT relaxed all but the 40 held atoms of the slab's 120 (TaSi₃₂H₁₉O₆₈), in a periodic cell of 12.86 by 12.86 Å at 99° (1.63 nm²) that is 27.5 Å high. Any DFT that went into making the slab beforehand, as for its lattice constants, was done in our DFT code, another plane-wave PAW code.", "dft": "Plane-wave PAW DFT in VASP 6.6.1, with a cutoff of 500 eV, the Γ point alone, Gaussian smearing of 0.01 eV and a dipole correction. Each gas is one molecule in a box, at the same cutoff. The PAW datasets are VASP's C_GW_new, H_GW, In_d, O_GW_new, Si and Ta_sv_GW, whose projectors are applied in real space on slabs. Structures were converged on r²SCAN+rVV10's own forces, to 0.03 eV/Å unless a doubt says otherwise, by our optimiser, in which a learned potential only chooses the next point. Each energy is then a single point from a fresh start, with its total moment held at a whole number. Where a closed shell on a slab had orbitals that polarise easily, or a narrow gap, a start with opposed moments was tried too, and a triplet if that won, if the gap was narrow or, in r²SCAN+rVV10, if one atom had filled and empty levels close together. A molecule with a small gap was tried at other total moments. Other methods began from r²SCAN+rVV10's moments, and on a slab kept an open shell's total. The lowest state is given, and that search can miss a lower one. The values in HSE06-D3(BJ), rev-vdW-DF2 and RPBE are such single points on r²SCAN+rVV10's structures, and not those methods' own minima or saddles. RPBE has no dispersion term, so can put a state that dispersion binds, as it does a large adsorbed molecule, far too high. Short launches in RPBE start each run, seed its spins, and print the charges of r²SCAN+rVV10's orbitals, which they then hold still. Their energies and forces, of which VASP can warn, aren't used.", "search": "Paths were searched with the potential PET-MAD (PET-MAD-S 1.6, learned from r²SCAN without spin), with D3(BJ) added. From 8 choices of reacting atoms it relaxed 282 poses with the bonds half made, tried to climb from 33 of them to saddles, and drove the bonds from 20 other starts, and found 50 paths, repeats included. The choices were of these sorts: at an OH bonded to one Ta, with that group's own hydrogen; at an OH bonded to one Ta, with the proton of a neighbour, an OH bonded to one Ta. A second learned potential made 183 further searches for saddles and relaxed 200 poses of the adsorbed gas. 6 of the lowest paths were then tried in DFT. The record gives one that runs downhill from the gas if there is one, and otherwise the lowest, preferring those without side reactions. Each saddle has a negative curvature in DFT, and was followed down on both sides. A lower path, or another reaction altogether, may exist. Any barrier between the gas and the path's start wasn't searched for in DFT.", "clusters": "A value “on a cluster” is the slab's in HSE06-D3(BJ), plus the named method's less HSE06-D3(BJ)'s on C3H18InO6SiTa, which is cut from each structure around the reacting atoms, with H on its 4 cut bonds. A gas is its own cluster. Those runs are PySCF's, all-electron and scalar-relativistic (X2C), with density fitting and no counterpoise correction. The functionals are in x2c-TZVPPall with added diffuse functions, and the VV10 and rVV10 terms are evaluated on densities that were converged without them. Whatever the cluster leaves out, such as most of a molecule's binding by dispersion, stays the hybrid's. As a test of the cut, the change from r²SCAN+rVV10 to HSE06-D3(BJ) in the barrier differs by 0.01 eV between cluster and slab, or 4% of that value. In six other cases, ωB97M-V's values on a cluster lay a mean 0.07 eV (6%) from its values on the whole slab in our DFT code, mostly binding more, and 0.19 eV (25%) for one adsorption.", "zero_point_terms": "They are harmonic, from the vibrations of 16 atoms at and around the reacting bonds, with all the others held. Each is for r²SCAN+rVV10's own states, and needn't suit a method whose value is between others. DFT's are from central differences of 0.03 Å, which soften the turning of an X–H, so that a free H₂'s or HF's reads up to about 200i cm⁻¹. "}, "known_errors": ["This sort of step missed our check against measurements. Against 4 measured apparent activation energies, of silanes with silica's OH and of water with Al–CH₃, with zero-point terms added, r²SCAN+rVV10 was off by 0.27 eV on average (31% of their mean size), and too low in 2. On the same structures the error was 0.26 eV (30%) in HSE06-D3(BJ), 0.28 eV (33%) in rev-vdW-DF2, 0.48 eV (56%) in RPBE. Of 5 differences over 0.3 eV between those cases, r²SCAN+rVV10 had the right sign in 3, and was off by 0.45 eV (55%) on average. One reference was measured in supercritical CO₂, and one is our slope through two measured rates. No barrier of a metal precursor, or on a nitride, was checked. As a rough test of energies, one molecule's ligand exchanges in r²SCAN+rVV10 released this share of a whole cycle's measured heat, which includes the film's condensation: 72% for Al₂O₃. These checks, and any counts of repeated searches, are from calculations in our DFT code, another code. On our DFT code's structures for 81 cases, VASP's barriers and energies differed from that code's by a mean 0.016 eV in r²SCAN+rVV10 (1.4% of their mean size), by 0.009 eV or less in HSE06-D3(BJ) and RPBE (under 1%), and by 0.031 eV in rev-vdW-DF2 (3%). In the 38 quickest of 64 cases that were repeated whole, r²SCAN+rVV10's values differed by a median 0.013 eV (1%). But three of those searches ended with another path or site, and had values up to fourfold, or 1.5 eV, apart.", "In 97 random steps of this kind, searched with one potential, a second search with twice the tries found a path more than 0.1 eV lower, or one with no barrier, in 16, where barriers averaged 0.9 eV. Three slower ones hadn't ended, and neither search can find a mechanism that wasn't among its routes.", "In our DFT code, a finer k-mesh moved barriers and reaction energies by under 0.01 eV on average (under 1%), and by 0.17 eV at most.", "Energies are electronic ones, extrapolated to no smearing, with no zero-point, thermal or entropy terms and no spin–orbit coupling. They hold for this slab and coverage, and the slab's size wasn't varied for this case."], "reacting_bonds": {"site_and_mechanism": "at an OH bonded to one Ta, with that group's own hydrogen", "bonds_to_form": ["H118–C126", "In121–O117"], "bonds_to_break": ["O117–H118", "In121–C126"]}, "outcome": "Two saddles were found on the path.", "values": [{"quantity": "barrier", "definition": "The energy of saddle 1 less that of the adsorbed complex. It's the path's largest rise from a minimum to a later saddle. The path itself starts 0.11 eV above the latter, and no barrier between those two was calculated.", "eV": {"r²SCAN+rVV10": 0.26, "HSE06-D3(BJ)": 0.33, "rev-vdW-DF2": 0.25, "RPBE": 0.54, "ωB97M-V on a cluster": 0.42}, "agreement": "The slab's 3 methods with dispersion span 0.08 eV, or 31% of r²SCAN+rVV10's value.", "zero_point_term_to_add_eV": {"r²SCAN+rVV10": -0.06}}, {"quantity": "saddle's energy from the gas", "definition": "The energy of saddle 1 less that of the reactants apart. It's negative where the saddle lies below the gas's level.", "eV": {"r²SCAN+rVV10": -0.8, "HSE06-D3(BJ)": -0.68, "rev-vdW-DF2": -0.63, "RPBE": 0.54, "ωB97M-V on a cluster": -0.63}, "agreement": "The slab's 3 methods with dispersion agree on the sign, and span 0.17 eV, or 21% of r²SCAN+rVV10's value. RPBE, without dispersion, has the opposite sign to r²SCAN+rVV10.", "zero_point_term_to_add_eV": {"r²SCAN+rVV10": -0.01}}, {"quantity": "reverse barrier", "definition": "The energy of saddle 1 less that of the path's end. It's the largest such rise on the way back from the path's end.", "eV": {"r²SCAN+rVV10": 1.44, "HSE06-D3(BJ)": 1.47, "rev-vdW-DF2": 1.44, "RPBE": 1.86, "ωB97M-V on a cluster": 1.59}, "agreement": "The slab's 3 methods with dispersion span 0.03 eV, or 2% of r²SCAN+rVV10's value.", "zero_point_term_to_add_eV": {"r²SCAN+rVV10": -0.1}}, {"quantity": "adsorption energy", "definition": "The energy of the adsorbed complex less that of the reactants apart. It's negative where the gas binds, before it reacts. Only places near the reacting sites were searched.", "eV": {"r²SCAN+rVV10": -1.07, "HSE06-D3(BJ)": -1.01, "rev-vdW-DF2": -0.88, "RPBE": 0.0, "ωB97M-V on a cluster": -1.05}, "agreement": "The slab's 3 methods with dispersion agree on the sign, and span 0.19 eV, or 18% of r²SCAN+rVV10's value.", "zero_point_term_to_add_eV": {"r²SCAN+rVV10": 0.05}}, {"quantity": "reaction energy", "definition": "The energy of the products apart less that of the reactants apart. It's negative where the step releases energy. The surface after was relaxed from this path's end, and may not be in its lowest form.", "eV": {"r²SCAN+rVV10": -2.12, "HSE06-D3(BJ)": -2.03, "rev-vdW-DF2": -1.97, "RPBE": -1.39, "ωB97M-V on a cluster": -2.11}, "agreement": "The slab's 3 methods with dispersion agree on the sign, and span 0.15 eV, or 7% of r²SCAN+rVV10's value. RPBE, without dispersion, has the same sign as r²SCAN+rVV10.", "zero_point_term_to_add_eV": {"r²SCAN+rVV10": 0.07}}, {"quantity": "reaction energy to the lowest product found", "definition": "The same equation's energy, to the lowest product of a separate search over sites and conformers, which a learned potential proposed and DFT relaxed. No path to that product was calculated. This case's series take this value. Its route or site, before it relaxed: at an OH on Ta, relaxed from the form that GaMe₃'s search found, with the protons on and beside the graft free to move. In it O103 is bonded to Si81 and Ta110; O111 is bonded to H113 and Ta110; H113 is bonded to O111; O114 is bonded to H116, Ta110 and In121; H116 is bonded to O114; O117 is bonded to H118, Ta110 and In121; H118 is bonded to O117; O119 is bonded to H120 and Ta110; H120 is bonded to O119; In121 is bonded to C126, C130, O114 and O117.", "eV": {"r²SCAN+rVV10": -2.53, "HSE06-D3(BJ)": -2.42, "rev-vdW-DF2": -2.32, "RPBE": -1.61}, "agreement": "The slab's 3 methods with dispersion agree on the sign, and span 0.21 eV, or 8% of r²SCAN+rVV10's value. RPBE, without dispersion, has the same sign as r²SCAN+rVV10."}, {"quantity": "reaction energy before anything leaves", "definition": "The energy of the path's end less that of the reactants apart.", "eV": {"r²SCAN+rVV10": -2.25, "HSE06-D3(BJ)": -2.15, "rev-vdW-DF2": -2.06, "RPBE": -1.32, "ωB97M-V on a cluster": -2.23}, "agreement": "The slab's 3 methods with dispersion agree on the sign, and span 0.19 eV, or 8% of r²SCAN+rVV10's value. RPBE, without dispersion, has the same sign as r²SCAN+rVV10.", "zero_point_term_to_add_eV": {"r²SCAN+rVV10": 0.08}}, {"quantity": "desorption energy of what leaves", "definition": "The energy of the products apart less that of the path's end. It includes the surface's relaxation afterwards, and no barrier to it was searched for.", "eV": {"r²SCAN+rVV10": 0.12, "HSE06-D3(BJ)": 0.11, "rev-vdW-DF2": 0.09, "RPBE": -0.07, "ωB97M-V on a cluster": 0.12}, "agreement": "The slab's 3 methods with dispersion agree on the sign, and span 0.03 eV, or 25% of r²SCAN+rVV10's value. RPBE, without dispersion, has the opposite sign to r²SCAN+rVV10.", "zero_point_term_to_add_eV": {"r²SCAN+rVV10": -0.01}}], "rate_constants": {"about": "log₁₀ of rates in s⁻¹ over one saddle at one site, by harmonic transition-state theory. Each takes its method's energies, and r²SCAN+rVV10's quantum vibrations of the atoms that the zero-point terms cover, with those under 50 cm⁻¹ raised to that. The spread is that of the methods with dispersion. It isn't the whole error, since tunnelling, other paths, anharmonic motion and the other atoms' entropy are left out. None is given where a barrier is too low for the theory, or from a molecule that the method binds by under 3kT. They haven't been checked against measurements, and aren't rates of growth or etching.", "tables": [{"of": "From the gas over saddle 1. It's for a free site and an ideal gas at 1 Torr, and holds while adsorbed molecules mostly desorb again. None is given where they would mostly fill the site.", "rates": [{"celsius": 400, "log10_per_second": {"r²SCAN+rVV10": null, "HSE06-D3(BJ)": 4.3, "rev-vdW-DF2": 3.9, "RPBE": -4.9, "ωB97M-V on a cluster": 3.9}}]}, {"of": "From the adsorbed complex over saddle 1. The molecule can desorb instead, so this doesn't rank gases by how readily they react.", "rates": [{"celsius": 100, "log10_per_second": {"r²SCAN+rVV10": 9.7, "HSE06-D3(BJ)": 8.7, "rev-vdW-DF2": 9.8, "RPBE": null, "ωB97M-V on a cluster": 7.6}, "spread_in_decades": 2.2}, {"celsius": 200, "log10_per_second": {"r²SCAN+rVV10": 10.2, "HSE06-D3(BJ)": 9.5, "rev-vdW-DF2": 10.3, "RPBE": null, "ωB97M-V on a cluster": 8.5}, "spread_in_decades": 1.8}, {"celsius": 300, "log10_per_second": {"r²SCAN+rVV10": 10.5, "HSE06-D3(BJ)": 9.9, "rev-vdW-DF2": 10.6, "RPBE": null, "ωB97M-V on a cluster": 9.2}, "spread_in_decades": 1.4}, {"celsius": 400, "log10_per_second": {"r²SCAN+rVV10": 10.7, "HSE06-D3(BJ)": 10.2, "rev-vdW-DF2": 10.8, "RPBE": null, "ωB97M-V on a cluster": 9.6}, "spread_in_decades": 1.2}]}, {"of": "Backwards from the path's end over saddle 1. The molecule can desorb instead, so this doesn't rank gases by how readily they react.", "rates": [{"celsius": 100, "log10_per_second": {"r²SCAN+rVV10": -7.9, "HSE06-D3(BJ)": -8.2, "rev-vdW-DF2": null, "RPBE": null, "ωB97M-V on a cluster": -10.0}}]}]}, "notes": ["In the search for the lowest product the protons around the graft could move. So its bridging O usually keeps an H, with a neighbouring group having lost one instead, and the graft can gain a further bond to the surface. The equation shows neither.", "HSE06-D3(BJ)'s exact exchange is on VASP's coarser grid (PRECFOCK = Fast). "], "states": {"about": "All of these are r²SCAN+rVV10's, unless a key names another method. An atom's number is its place in the cell, and a bonded neighbour is any atom within about 1.3 times the sum of the covalent radii, which at a saddle can be a mere contact. Energies count from the surface before the step, with any arriving gas far away. An imaginary wavenumber is from DFT's curvature along a direction that the optimiser's model gave, so its size is roughly a lower limit. Stiff vibrations are the harmonic ones above 1300 cm⁻¹, of the atoms around the reacting bonds alone. A slab's gap and edges are those of the whole thin slab at its k-points, surface states and underside included, so they aren't the material's own. Where a molecule has no bound empty level, its LUMO is a state of its box. The dipole is the whole cell's, and is positive where its positive end is on top. Bader's charges are from VASP's smooth valence density, in basins that critic2 found, and in tests lay up to 0.23 e from those of our DFT code (about 6% of Si's, and 10% of H's). ", "in_order": [{"state": "the surface before the step", "is": "a minimum", "lengths_Å": {"O117–H118": 0.96}, "stiff_vibrations_per_cm": [3841], "bonded_neighbours_Å": {"O117": "H118 0.96, Ta110 1.88", "H118": "O117 0.96"}, "bader_charges_e": {"O117": -1.23, "H118": 0.69}, "gap_eV": {"r²SCAN+rVV10": 5.74, "HSE06-D3(BJ)": 6.96}, "band_edges_from_the_vacuum_eV": {"r²SCAN+rVV10": {"highest_filled": -7.53, "lowest_empty": -1.79}, "HSE06-D3(BJ)": {"highest_filled": -8.42, "lowest_empty": -1.46}}, "dipole_e_Å": 0.16}, {"state": "the arriving gas", "is": "a molecule of InC₃H₉", "lengths_Å": {"In121–C126": 2.17}, "bonded_neighbours_Å": {"In121": "C122 2.17, C126 2.17, C130 2.17", "C126": "H127 1.09, H128 1.09, H129 1.09, In121 2.17"}, "bader_charges_e": {"In121": 1.19, "C126": -0.28}, "homo_lumo_gap_eV": {"r²SCAN+rVV10": 4.72, "HSE06-D3(BJ)": 5.37}}, {"state": "the adsorbed complex", "is": "a minimum off the path, the lowest that was found with the gas whole, which may lie at another site", "energy_eV": -1.07, "lengths_Å": {"In121–C126": 2.19, "In121–O119": 2.33, "In121–H112": 2.68}, "bonded_neighbours_Å": {"H112": "O103 0.98", "O119": "H120 0.96, Ta110 2.04, In121 2.33", "In121": "C122 2.17, C126 2.19, C130 2.22, O119 2.33", "C126": "H129 1.09, H128 1.10, H127 1.10, In121 2.19"}, "bader_charges_e": {"H112": 0.68, "O119": -1.29, "In121": 1.28, "C126": -0.42, "sum over the atoms from the gas": 0.0}, "gap_eV": {"r²SCAN+rVV10": 3.9, "HSE06-D3(BJ)": 4.77}, "dipole_e_Å": -0.09, "other_bonds_since_the_reactants": "O119–In121 formed"}, {"state": "the path's start", "is": "a minimum", "energy_eV": -0.95, "lengths_Å": {"H118–C126": 2.17, "In121–O117": 3.31, "O117–H118": 0.98, "In121–C126": 2.22}, "other_bonds_since_the_reactants": "O114–In121 formed"}, {"state": "saddle 1", "is": "a saddle", "energy_eV": -0.8, "lengths_Å": {"H118–C126": 1.53, "In121–O117": 3.1, "O117–H118": 1.13, "In121–C126": 2.37}, "angles_deg": {"O117–H118–C126": 167, "In121–C126–H118": 71, "H118–O117–In121": 42, "C126–In121–O117": 56}, "imaginary_wavenumber_per_cm": 596, "bonded_neighbours_Å": {"O117": "H118 1.13, Ta110 1.81", "H118": "O117 1.13", "In121": "C130 2.15, C122 2.16, C126 2.37, O114 2.30", "C126": "H128 1.09, H127 1.10, H129 1.10, In121 2.37"}, "bader_charges_e": {"O117": -1.12, "H118": 0.54, "In121": 1.34, "C126": -0.4}, "gap_eV": {"r²SCAN+rVV10": 4.06, "HSE06-D3(BJ)": 4.9}, "dipole_e_Å": 0.13, "other_bonds_since_the_reactants": "O114–In121 formed"}, {"state": "intermediate 1", "is": "a minimum", "energy_eV": -2.07, "lengths_Å": {"H118–C126": 1.09, "In121–O117": 3.61, "O117–H118": 2.41, "In121–C126": 3.16}, "bonded_neighbours_Å": {"O117": "Ta110 1.73", "H118": "C126 1.09", "In121": "C122 2.12, C130 2.13, O114 2.19", "C126": "H127 1.09, H128 1.09, H129 1.09, H118 1.09"}, "bader_charges_e": {"O117": -1.0, "H118": 0.02, "In121": 1.37, "C126": -0.02}, "gap_eV": {"r²SCAN+rVV10": 5.34, "HSE06-D3(BJ)": 6.09}, "dipole_e_Å": 0.15, "other_bonds_since_the_reactants": "O114–In121 formed"}, {"state": "saddle 2", "is": "a saddle", "energy_eV": -2.0, "lengths_Å": {"H118–C126": 1.09, "In121–O117": 2.98, "O117–H118": 2.51, "In121–C126": 3.32}, "angles_deg": {"O117–H118–C126": 159, "In121–C126–H118": 66, "H118–O117–In121": 67, "C126–In121–O117": 68}, "bonded_neighbours_Å": {"O117": "Ta110 1.74", "H118": "C126 1.09", "In121": "C122 2.12, C130 2.13, O114 2.19", "C126": "H127 1.09, H128 1.09, H129 1.09, H118 1.09"}, "bader_charges_e": {"O117": -1.03, "H118": 0.03, "In121": 1.38, "C126": 0.03}, "gap_eV": {"r²SCAN+rVV10": 5.16, "HSE06-D3(BJ)": 5.91}, "dipole_e_Å": 0.19, "other_bonds_since_the_reactants": "O114–In121 formed"}, {"state": "the path's end", "is": "a minimum", "energy_eV": -2.25, "lengths_Å": {"H118–C126": 1.09, "In121–O117": 2.23, "O117–H118": 2.67, "In121–C126": 3.42}, "bonded_neighbours_Å": {"O117": "Ta110 1.79, In121 2.23", "H118": "C126 1.09", "In121": "C122 2.14, C130 2.14, O117 2.23, O114 2.29", "C126": "H127 1.09, H128 1.09, H118 1.09, H129 1.09"}, "bader_charges_e": {"O117": -1.09, "H118": -0.02, "In121": 1.4, "C126": 0.03}, "gap_eV": {"r²SCAN+rVV10": 4.9, "HSE06-D3(BJ)": 5.78}, "dipole_e_Å": 0.31, "other_bonds_since_the_reactants": "O114–In121 formed"}, {"state": "the surface after the step", "is": "a minimum", "lengths_Å": {"In121–O117": 2.23}, "bonded_neighbours_Å": {"O117": "Ta110 1.79, In121 2.23", "In121": "C122 2.14, C130 2.14, O117 2.23, O114 2.28"}, "bader_charges_e": {"O117": -1.09, "In121": 1.4}, "gap_eV": {"r²SCAN+rVV10": 4.88, "HSE06-D3(BJ)": 5.76}, "band_edges_from_the_vacuum_eV": {"r²SCAN+rVV10": {"highest_filled": -6.52, "lowest_empty": -1.64}, "HSE06-D3(BJ)": {"highest_filled": -7.06, "lowest_empty": -1.29}}, "dipole_e_Å": 0.27, "other_bonds_since_the_reactants": "O114–In121 formed"}, {"state": "the leaving gas", "is": "a molecule of CH₄", "lengths_Å": {"H118–C126": 1.09}, "bonded_neighbours_Å": {"H118": "C126 1.09", "C126": "H127 1.09, H128 1.09, H118 1.09, H129 1.09"}, "bader_charges_e": {"H118": 0.0, "C126": 0.0}, "homo_lumo_gap_eV": {"r²SCAN+rVV10": 9.68, "HSE06-D3(BJ)": 10.15}}]}, "structures": {"about": "Positions in Å of the reacting groups and the atoms that hold them, with the vacuum along +z. The slab is periodic in its plane, so two bonded atoms may be printed a cell apart. The minima and saddles are r²SCAN+rVV10's.", "the path's start": "Ta110 2.67 11.26 15.49; O114 3.13 9.37 15.29; O117 1.37 10.94 16.79; H118 1.30 10.14 17.33; In121 1.61 7.69 16.18; C122 -0.31 8.39 15.41; H123 -0.73 9.18 16.04; H124 -1.01 7.54 15.42; H125 -0.25 8.76 14.39; C126 1.97 8.31 18.28; H127 1.23 8.95 18.78; H128 2.96 8.76 18.41; H129 1.98 7.37 18.86; C130 2.76 5.98 15.53; H131 2.76 5.88 14.44; H132 3.79 6.05 15.88; H133 2.33 5.06 15.95", "saddle 1": "Ta110 2.65 11.24 15.51; O114 3.05 9.31 15.20; O117 1.50 10.76 16.82; H118 1.47 9.73 17.28; In121 1.43 7.81 15.88; C122 -0.50 8.56 15.27; H123 -0.71 9.50 15.77; H124 -1.25 7.82 15.57; H125 -0.57 8.70 14.19; C126 1.62 8.47 18.14; H127 1.04 9.11 18.82; H128 2.66 8.48 18.48; H129 1.23 7.46 18.34; C130 2.64 6.04 15.67; H131 2.80 5.82 14.61; H132 3.61 6.19 16.15; H133 2.15 5.18 16.13", "saddle 2": "Ta110 2.49 11.13 15.53; O114 2.88 9.19 14.97; O117 1.33 10.57 16.71; H118 0.55 8.84 18.34; In121 1.28 7.82 15.57; C122 -0.67 8.61 15.26; H123 -0.86 9.35 16.03; H124 -1.39 7.80 15.31; H125 -0.72 9.08 14.28; C126 0.37 7.85 18.77; H127 0.01 7.96 19.79; H128 1.29 7.26 18.77; H129 -0.39 7.32 18.19; C130 2.58 6.23 16.14; H131 3.08 5.87 15.25; H132 3.33 6.61 16.84; H133 2.03 5.41 16.61", "the path's end": "Ta110 2.62 11.28 15.51; O114 2.98 9.31 15.20; O117 1.41 10.76 16.72; H118 -0.46 10.16 18.54; In121 1.25 8.54 16.49; C122 -0.56 8.47 15.36; H123 -1.23 9.21 15.79; H124 -1.01 7.48 15.41; H125 -0.37 8.73 14.32; C126 -0.83 9.30 19.09; H127 -1.43 9.65 19.93; H128 0.00 8.71 19.48; H129 -1.45 8.68 18.45; C130 2.46 7.71 18.05; H131 3.31 7.20 17.60; H132 2.82 8.53 18.67; H133 1.90 7.01 18.67"}, "run_times": ["search for the lowest product with the learned potential PET-MAD and D3(BJ), 6 runs (118 to 133 atoms): 311 to 891 s each on 16 vCPUs (AMD EPYC, Intel Xeon).", "first guesses at the step's saddles with the learned potential PET-MAD and D3(BJ), 6 runs (118 to 133 atoms): 310 to 656 s each on 16 vCPUs (AMD EPYC, Intel Xeon).", "relaxations with a learned potential, and not DFT, 7 runs (116 to 133 atoms): 20 to 79 s each on one shared H100.", "checks of the proposed structures with the learned potential PET-MAD and D3(BJ), 7 runs (118 to 133 atoms): 32 to 202 s each on 8 vCPUs (AMD EPYC, Intel Xeon).", "search for the step's paths with the learned potential PET-MAD and D3(BJ) (133 atoms): 6,834 s on 16 vCPUs (AMD EPYC).", "searches for saddles and their ends with a learned potential, and not DFT, 3 runs (133 atoms): 43 to 154 s each on one shared H100.", "relaxations with the learned potential PET-MAD and D3(BJ), 2 runs (128 atoms): 53 to 115 s each on 16 vCPUs (AMD EPYC).", "single points of a molecule or a capped cluster in HSE06-D3(BJ), ωB97M-V, r²SCAN+rVV10, in a triple-zeta basis, in PySCF, 3 runs (5 to 17 atoms): 11 to 180 s each on 8 vCPUs (AMD EPYC, Intel Xeon).", "single points of a molecule or a capped cluster in HSE06-D3(BJ), ωB97M-V, r²SCAN+rVV10, in a triple-zeta basis, in PySCF, 6 runs (25 to 30 atoms): 312 to 488 s each on 16 vCPUs (AMD EPYC, Intel Xeon)."]}